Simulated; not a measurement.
{"formula": "RbKNa2Br4", "space_group": "P2/m", "property": "effective masses", "method": {"name": "r²SCAN+rVV10 without spin–orbit coupling or phonons, as the bare bands' conductivity masses, averaged over each edge's carriers at 300 K", "program": "The DFT code and BoltzTraP2 26.3.1", "known_error": "We have no test on bands as narrow as its holes', whose masses depend strongly on the functional, and whose real carriers often hop as small polarons, while in our tests the electrons' masses of 12 semiconductors were 8% off HSE06's."}, "notes": ["A carrier's mass is the harmonic mean over directions.", "The distance to the next band is the least at one k-point, among the states within 0.1 eV of the edge.", "The remaining notes are on the crystal's structure and ground state.", "The gap of a halide in r²SCAN+rVV10 is typically 25 to 35% too narrow, by our tests."], "structure": {"cell": {"a": 7.656, "b": 4.412, "c": 7.822, "beta": 108.99}, "sites": [["Rb", "1a", 0, 0, 0], ["K", "1e", 0.5, 0.5, 0], ["Na", "1f", 0, 0.5, 0.5], ["Na", "1g", 0.5, 0, 0.5], ["Br", "2m", 0.2457, 0, 0.7198], ["Br", "2n", 0.2674, 0.5, 0.2851]], "relaxed_in": "r²SCAN+rVV10", "starting_structure": "a calculated one from the Alexandria database"}, "values": {"electron_mass_mₑ": 0.36, "electron_masses_by_direction_mₑ": {"normal to the ab plane": 0.36, "along a": 0.36, "along b": 0.37}, "electron_density_of_states_mass_mₑ": 0.36, "effective_density_of_conduction_states_at_300_K_per_cm3": 5.4e+18, "conduction_bottom_at": "Γ", "distance_to_the_next_conduction_band_eV": 1.38, "hole_mass_mₑ": 3.3, "hole_masses_by_direction_mₑ": {"at 9° from [101]": 2.9, "along b": 3.5, "at 11° from [10−1]": 3.7}, "hole_density_of_states_mass_mₑ": 4.3, "effective_density_of_valence_states_at_300_K_per_cm3": 2.2e+20, "valence_top_at": "Γ", "distance_to_the_next_valence_band_eV": 0.0}, "ground_state": {"method": "r²SCAN+rVV10", "program": "dft", "energy_above_hull_meV_per_atom": 24, "magnetic_order": "none"}, "run_times": {"this_property": ["r²SCAN+rVV10 single point with band energies, 5 runs (8 atoms, 36 k-points): from 4 s (bands at 72 k-points) to 11 s (bands at 320 k-points) on 16 vCPUs, summing to 34 s.", "r²SCAN+rVV10 single point with band energies (8 atoms, 36 k-points, bands at 32 k-points): 8 s on 4 vCPUs (Intel Xeon).", "BoltzTraP2, band interpolation and Boltzmann transport (8 atoms, 9 bands, 566 irreducible k-points): 30 s on 4 vCPUs (AMD EPYC).", "Together these used 12 vCPU-minutes."]}}